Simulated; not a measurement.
{"formula": "P2N7H12Br", "space_group": "P-1", "property": "electric field gradients and quadrupole couplings", "method": {"name": "r²SCAN+rVV10", "program": "dft", "known_error": "In our tests on 74 crystals, 83 quadrupole couplings of various elements lay typically 10% from the measured ones, and within 25% four times in five, though small ones can be far off."}, "notes": ["The gradients are for atoms at rest. Vzz is the tensor's principal value of largest size. A coupling is the size of eQVzz/h, for the isotope's tabulated quadrupole moment Q (Stone, IAEA, INDC(NDS)-0833, 2021). A site's number counts its element's sites in the structure's order.", "Our tests had no ²H, and no ¹⁴N in a molecule. Where water or a CH₃, NH₃ or NH₄ group turns, a measured coupling is an average, and can be far smaller.", "The remaining notes are on the crystal's structure and ground state.", "In a crystal of molecules, the gap in r²SCAN+rVV10 was typically 35 to 45% narrower than by G₀W₀ in our tests."], "caution": "Some of these results are doubtful; see the notes after them.", "structure": {"cell": {"a": 5.799, "b": 7.336, "c": 10.902, "alpha": 107.21, "beta": 104.43, "gamma": 90.58}, "sites": [["P", "2i", 0.0894, 0.3663, 0.1996], ["P", "2i", 0.2814, 0.6949, 0.4367], ["N", "2i", 0.1487, 0.1439, 0.1638], ["N", "2i", 0.1394, 0.4917, 0.3525], ["N", "2i", 0.1835, 0.8541, 0.3631], ["N", "2i", 0.201, 0.658, 0.8581], ["N", "2i", 0.2619, 0.7193, 0.5871], ["N", "2i", 0.2592, 0.4588, 0.1295], ["N", "2i", 0.428, 0.2628, 0.5402], ["H", "2i", 0.026, 0.0427, 0.1613], ["H", "2i", 0.0066, 0.8448, 0.3159], ["H", "2i", 0.1234, 0.6452, 0.5983], ["H", "2i", 0.2977, 0.5482, 0.8266], ["H", "2i", 0.2826, 0.7477, 0.95], ["H", "2i", 0.2613, 0.9908, 0.4067], ["H", "2i", 0.2596, 0.3863, 0.0342], ["H", "2i", 0.3159, 0.1037, 0.1664], ["H", "2i", 0.3165, 0.8469, 0.6598], ["H", "2i", 0.2839, 0.6032, 0.152], ["H", "2i", 0.3219, 0.3386, 0.4874], ["H", "2i", 0.3782, 0.257, 0.6223], ["Br", "2i", 0.3655, 0.1535, 0.837]], "relaxed_in": "r²SCAN+rVV10", "starting_structure": "a calculated one from the Materials Project"}, "values": {"sites": {"P1": {"Vzz_1e21_V_per_m2": -1.56, "asymmetry": 0.63}, "P2": {"Vzz_1e21_V_per_m2": 0.88, "asymmetry": 0.94}, "N1": {"Vzz_1e21_V_per_m2": -8.77, "asymmetry": 0.03, "isotope": "14N", "quadrupole_coupling_size_MHz": 4.34, "highest_NQR_line_MHz": 3.28}, "N2": {"Vzz_1e21_V_per_m2": 5.91, "asymmetry": 0.32, "isotope": "14N", "quadrupole_coupling_size_MHz": 2.92, "highest_NQR_line_MHz": 2.42}, "N3": {"Vzz_1e21_V_per_m2": -7.8, "asymmetry": 0.05, "isotope": "14N", "quadrupole_coupling_size_MHz": 3.86, "highest_NQR_line_MHz": 2.94}, "N4": {"Vzz_1e21_V_per_m2": -8.63, "asymmetry": 0.01, "isotope": "14N", "quadrupole_coupling_size_MHz": 4.26, "highest_NQR_line_MHz": 3.21}, "N5": {"Vzz_1e21_V_per_m2": -8.03, "asymmetry": 0.06, "isotope": "14N", "quadrupole_coupling_size_MHz": 3.97, "highest_NQR_line_MHz": 3.03}, "N6": {"Vzz_1e21_V_per_m2": -8.22, "asymmetry": 0.01, "isotope": "14N", "quadrupole_coupling_size_MHz": 4.06, "highest_NQR_line_MHz": 3.05}, "N7": {"Vzz_1e21_V_per_m2": -7.39, "asymmetry": 0.05, "isotope": "14N", "quadrupole_coupling_size_MHz": 3.65, "highest_NQR_line_MHz": 2.78}, "H1": {"Vzz_1e21_V_per_m2": 3.57, "asymmetry": 0.17, "isotope": "2H", "quadrupole_coupling_size_MHz": 0.246, "highest_NQR_line_MHz": 0.195}, "H2": {"Vzz_1e21_V_per_m2": 3.37, "asymmetry": 0.16, "isotope": "2H", "quadrupole_coupling_size_MHz": 0.233, "highest_NQR_line_MHz": 0.184}, "H3": {"Vzz_1e21_V_per_m2": 3.31, "asymmetry": 0.17, "isotope": "2H", "quadrupole_coupling_size_MHz": 0.229, "highest_NQR_line_MHz": 0.181}, "H4": {"Vzz_1e21_V_per_m2": 3.68, "asymmetry": 0.16, "isotope": "2H", "quadrupole_coupling_size_MHz": 0.254, "highest_NQR_line_MHz": 0.201}, "H5": {"Vzz_1e21_V_per_m2": 3.56, "asymmetry": 0.16, "isotope": "2H", "quadrupole_coupling_size_MHz": 0.246, "highest_NQR_line_MHz": 0.194}, "H6": {"Vzz_1e21_V_per_m2": 3.35, "asymmetry": 0.16, "isotope": "2H", "quadrupole_coupling_size_MHz": 0.231, "highest_NQR_line_MHz": 0.183}, "H7": {"Vzz_1e21_V_per_m2": 3.42, "asymmetry": 0.16, "isotope": "2H", "quadrupole_coupling_size_MHz": 0.237, "highest_NQR_line_MHz": 0.187}, "H8": {"Vzz_1e21_V_per_m2": 3.61, "asymmetry": 0.16, "isotope": "2H", "quadrupole_coupling_size_MHz": 0.25, "highest_NQR_line_MHz": 0.197}, "H9": {"Vzz_1e21_V_per_m2": 3.42, "asymmetry": 0.15, "isotope": "2H", "quadrupole_coupling_size_MHz": 0.237, "highest_NQR_line_MHz": 0.186}, "H10": {"Vzz_1e21_V_per_m2": 3.55, "asymmetry": 0.15, "isotope": "2H", "quadrupole_coupling_size_MHz": 0.246, "highest_NQR_line_MHz": 0.194}, "H11": {"Vzz_1e21_V_per_m2": 3.34, "asymmetry": 0.15, "isotope": "2H", "quadrupole_coupling_size_MHz": 0.231, "highest_NQR_line_MHz": 0.181}, "H12": {"Vzz_1e21_V_per_m2": 3.46, "asymmetry": 0.14, "isotope": "2H", "quadrupole_coupling_size_MHz": 0.239, "highest_NQR_line_MHz": 0.188}, "Br": {"Vzz_1e21_V_per_m2": -2.4, "asymmetry": 0.93, "Vzz_axis": "at 83° to the line to its nearest atom, an H", "isotope": "79Br", "quadrupole_coupling_size_MHz": 17.9, "highest_NQR_line_MHz": 10.2}}}, "ground_state": {"method": "r²SCAN+rVV10", "program": "dft", "energy_above_hull_meV_per_atom": 9, "magnetic_order": "none"}, "notes_on_the_results": {"notes": ["By Löwdin's projections, Br's p orbital along the axis of Vzz holds 1.91 electrons, and the two across it 1.88 each on average. These counts move charge from anions to cations, so they compare only between sites with like neighbours, and to about 0.03 electron. In our tests an imbalance of under 0.2 electron followed the gradient poorly.", "Where the asymmetry is near 1, Vzz's sign and axis say little."]}, "run_times": {"this_property": ["r²SCAN+rVV10 single point with electric field gradients (44 atoms, 96 k-points): 20 s on 16 vCPUs (Intel Xeon).", "r²SCAN+rVV10 single point (44 atoms, 96 k-points): 26 s on 16 vCPUs (AMD EPYC).", "Together these used 12 vCPU-minutes."]}}